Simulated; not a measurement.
{"formula": "PtRhF6", "space_group": "C2", "property": "magnetic ordering temperature, exchange couplings and magnons", "method": {"name": "r²SCAN fit to collinear orders' energies, with a classical Monte Carlo", "program": "The DFT code and UppASD 6.0.2", "known_error": "On insulators in our tests, it came within a quarter of the measured ordering temperature for 8 of 17, and was mostly too high."}, "notes": ["These values belong to the calculated collinear order, which may well not be the real one, and another order would have others.", "The couplings are from the energies of collinear orders, with the relaxed crystal held. 16 runs were made, in cells of up to 32 atoms. The k-meshes have 54 to 96 points.", "The model leaves out anisotropy, which can hold a collinear order against a small gain.", "The Curie–Weiss temperature is much rougher than an ordering temperature, and can have the wrong sign where couplings compete.", "A coupling's neighbours are the number of such pairs that an atom of its first site has, on average.", "With the same couplings, quantum spins S would have mean-field and Curie–Weiss temperatures (S + 1)/S times as large as these classical ones.", "The values leave out spin–orbit coupling.", "The remaining notes are on the crystal's structure and ground state.", "The magnetic orders were compared without spin–orbit coupling, which is strong on Pt, and can change which is lowest.", "r²SCAN can choose the wrong magnetic order, or give one to a crystal that really has none."], "caution": "Some of these results are doubtful; see the notes after them.", "values": {"neel_temperature_K": null, "mean_field_temperature_K": null, "curie_weiss_temperature_K": -40, "model_keeps_the_order": false, "magnon_bandwidth_meV": null, "mean_spins_with_what_they_induce_μB": {"Pt": 1.0}, "chief_couplings": [{"pair": "Pt–Pt", "distance_Å": 4.72, "neighbours": 2, "spins": "opposed", "J_meV": 0.14}, {"pair": "Pt–Pt", "distance_Å": 4.86, "neighbours": 4, "spins": "opposed", "J_meV": 0.21}, {"pair": "Pt–Pt", "distance_Å": 4.97, "neighbours": 2, "spins": "parallel", "J_meV": 0.24}, {"pair": "Pt–Pt", "distance_Å": 6.58, "neighbours": 2, "spins": "opposed", "J_meV": -3.58}, {"pair": "Pt–Pt", "distance_Å": 6.64, "neighbours": 4, "spins": "parallel", "J_meV": -0.05}, {"pair": "Pt–Pt", "distance_Å": 6.9, "neighbours": 4, "spins": "parallel", "J_meV": -1.13}, {"pair": "Pt–Pt", "distance_Å": 8.36, "neighbours": 2, "spins": "parallel", "J_meV": -0.08}]}, "structure": {"cell": {"a": 4.965, "b": 8.363, "c": 4.716, "beta": 94.36}, "sites": [["Pt", "2a", 0, 0, 0], ["Rh", "2b", 0, 0.6687, 0.5], ["F", "4c", 0.1463, 0.5045, 0.2641], ["F", "4c", 0.1578, 0.1741, 0.2512], ["F", "4c", 0.1701, 0.8318, 0.2514]], "relaxed_in": "r²SCAN", "starting_structure": "a calculated one from the Alexandria database"}, "ground_state": {"method": "r²SCAN", "program": "dft", "energy_above_hull_meV_per_atom": 37, "magnetic_order": "antiferromagnetic", "kind_of_order_is_decided_in_this_method": false}, "notes_on_the_results": {"notes": ["They are fitted to E = −Σ J e·e over pairs of unit vectors, so a positive J favours parallel spins. There are 7 couplings, out to 8.4 Å, which take in those of longer bonds. The fit has no separate term for one bond within that reach, at 7.10 Å, so its coupling is either missing or taken in by others. The fit misses the energies by 0.03 meV per spin, where those energies span 12 meV per spin. One of the orders lies 5.5 meV per spin below the calculated order.", "All of one atom's couplings add up to: Pt +1.65 meV. In such a sum each counts as positive where it favours this order. In the model, parallel spins lie 6.0 meV per spin above this order, with the structure held.", "Cooled in UppASD, the model ends in another collinear order, 5.5 meV per spin below this order. That gain is 87.0% of the cooled state's energy. In that state the Pt–Pt pairs at 4.86 Å that are opposed in this order have a mean cosine of +1.00, and the Pt–Pt pairs at 6.90 Å that are parallel in this order have a mean cosine of −1.00.", "In a classical Monte Carlo (UppASD) the cooled state orders at 37 K, against 49 K in mean field. Since that state isn't the collinear order that was calculated, neither of its temperatures is given as a value.", "The remaining notes are on the crystal's structure and ground state.", "The crystal's relaxation began in space group P312 with 8 atoms in the primitive cell, and didn't keep that symmetry.", "The magnetic order is undecided, since the states that were compared may fill their orbitals differently.", "Against the structure on which the magnetic orders were first compared, the lowest one's relaxation strains the crystal by up to 4.7% and shifts atoms by up to 0.09 Å.", "Without a U, the gap in r²SCAN of a compound with moments on an open d shell can be several times too narrow."]}, "run_times": {"this_property": ["r²SCAN single point, 16 runs (spin-polarised): from 11 s (16 atoms, 96 k-points) to 51 s (32 atoms, 60 k-points) on 16 vCPUs, summing to 7.6 min.", "UppASD, classical Heisenberg Monte Carlo temperature scan with the model's ground state (2 spins and 20 couplings per cell, supercells of some thousands of spins): 23 s on 16 vCPUs (AMD EPYC).", "Together these used 2.1 vCPU-hours."]}}